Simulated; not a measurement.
{"formula": "ZrCoPdIn", "space_group": "F-43m", "property": "Bader charges", "method": {"name": "r²SCAN, with Bader's analysis of the density", "program": "our DFT code", "known_error": "In our tests on over 100 crystals, our DFT code's and VASP's mean charges of an element differed by 0.01 e in the median, and by about 0.3 e at most, in perchlorates, where our DFT code's match a calculation with all the electrons."}, "notes": ["A Bader charge is not an oxidation state: in a salt it's usually smaller, and in an alloy it also counts how the atoms share the space.", "Our own script averages the atoms' charges, and gives any maximum of the density on a bond between two like atoms of a non-metal or metalloid to those atoms.", "Electrons between the atoms, as in an electride, count as an atom's unless the density has a maximum there.", "The remaining notes are on the crystal's structure and ground state.", "r²SCAN puts the magnetic metals Cr, Fe and Co too low in energy beside many of their compounds, so one that has been made can seem unstable, most of all where that element is among its competing phases.", "r²SCAN can give a metal moments that are too large, or that the real one lacks, and can choose the wrong order."], "caution": "The crystal's structure or ground state is in some doubt; see the notes after the results.", "values": {"mean_charges_e": {"Zr": 1.56, "Co": -0.48, "Pd": -1.18, "In": 0.11}, "mean_basin_volumes_Å3": {"Zr": 13.9, "Co": 15.8, "Pd": 20.2, "In": 17.9}}, "structure": {"cell": {"a": 6.471}, "sites": [["Zr", "4a", 0, 0, 0], ["Co", "4c", 0.25, 0.25, 0.25], ["Pd", "4d", 0.75, 0.75, 0.75], ["In", "4b", 0.5, 0.5, 0.5]], "relaxed_in": "r²SCAN", "starting_structure": "a calculated one from the Open Quantum Materials Database"}, "ground_state": {"method": "r²SCAN", "program": "our DFT code", "energy_above_hull_meV_per_atom": 5, "magnetic_order": "antiferromagnetic"}, "notes_on_the_results": {"notes": ["The remaining notes are on the crystal's structure and ground state.", "In its magnetic order, a distortion strains the crystal by up to 0.2%, which is averaged out in the structure that is given."]}, "run_times": {"this_property": ["Our DFT code, r²SCAN single point with Bader charges (8 atoms, 1,728 k-points, spin-polarised): 47 s on 16 vCPUs (AMD EPYC)."]}}